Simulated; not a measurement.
{"formula": "PuSF", "space_group": "P4/nmm", "property": "orbital make-up of the electronic states", "method": {"name": "r²SCAN, with Löwdin's projections of the states", "program": "our DFT code", "known_error": "In our tests on 61 crystals, our DFT code and VASP agreed within 0.05 eV on a centre and 1 point on a share nine times in ten, but another choice of orbitals often changes a share by 10 to 60% of itself, and typically moves a centre by 0.1 eV, or by 0.3 for an early metal's d and 0.7 for a metal's p."}, "notes": ["Our DFT code projects the states on free atoms' orbitals, made orthogonal by Löwdin's method, and our own script averages over energy, so counts and shares are approximate.", "A shell's centre is the mean energy of the middle 80% of its filled states, over all its element's atoms, and its marks are the means around their 10% and 90% points. Its count includes its share of the bonds, so a formally empty shell has one too.", "What a shell has below the lowest energy that is counted, as in the 2s bands of N, O and F, is left out, so its count can be short.", "Energies are from the Fermi level, and states are counted down to −12 eV. A shell may have gaps between its marks, so its centre is a mean and needn't be a level. Weight in a distant band can pull a mark far out, and the centre too.", "In reality the 5f states of Pu are much changed by spin–orbit coupling and by correlation, which are left out, so their figures are only a rough guide.", "Densities of states are of both spins, and are converged to about 5%, except beside narrow peaks and in dips. Those at the Fermi level are averaged over about 0.1 eV, so beside a steep edge they take in its tail.", "The rest of the states lies in shells that aren't named, such as most elements' outer s, or in no orbital, as between the atoms. Most metals' empty p shells aren't projected on, so their neighbours' counts and shares take in part of that weight.", "The d shell of Pu is wide enough to take in part of the neighbours' states, so its weight in the filled states and at the Fermi level can be too high.", "The remaining notes are on the crystal's structure and ground state.", "A partly filled 5f shell has several states in r²SCAN, and a calculation can end in one that is up to 0.1 eV per atom above the lowest, with another gap and another ranking of the magnetic orders.", "r²SCAN puts the filled 5f levels of plutonium too high and the empty ones too low, which can close a gap, and then makes its magnetic order unreliable.", "Without a U, r²SCAN can turn an insulating oxide or halide with moments into a metal.", "r²SCAN can give a metal moments that are too large, or that the real one lacks, and can choose the wrong order."], "caution": "The crystal's structure or ground state is in some doubt; see the notes after the results.", "values": {"filled_shells": {"Pu 6d": {"electrons_per_atom": 1.3, "centre_eV": -4.42, "lower_mark_eV": -7.6, "upper_mark_eV": -1.9}, "Pu 5f": {"electrons_per_atom": 5.2, "centre_eV": -1.31, "lower_mark_eV": -2.7, "upper_mark_eV": -0.5}, "S 3p": {"electrons_per_atom": 4.5, "centre_eV": -3.22, "lower_mark_eV": -4.4, "upper_mark_eV": -2.0}, "F 2p": {"electrons_per_atom": 5.5, "centre_eV": -7.09, "lower_mark_eV": -7.8, "upper_mark_eV": -5.9}}, "states_at_the_fermi_level_per_eV_per_atom": 0.18, "mean_states_per_eV_per_atom_in_ranges_from_the_fermi_level": {"−1.5 to 0 eV": 0.67, "−0.3 to 0 eV": 0.18, "0 to 0.3 eV": 1.04, "0 to 1.5 eV": 0.47}, "shares_at_the_fermi_level_percent": {"Pu 5f": 87, "S 3p": 6, "Pu 6d": 6, "F 2p": 1, "the rest": 1}, "states_at_the_fermi_level_per_eV_per_atom_of_its_element": {"Pu 6d": 0.032, "Pu 5f": 0.47, "S 3p": 0.032, "F 2p": 0.003}}, "structure": {"origin_choice": 2, "cell": {"a": 3.913, "c": 6.913}, "sites": [["Pu", "2c", 0.25, 0.25, 0.2336], ["S", "2c", 0.25, 0.25, 0.6466], ["F", "2a", 0.75, 0.25, 0]], "relaxed_in": "r²SCAN", "starting_structure": "a calculated one from the Alexandria database"}, "ground_state": {"method": "r²SCAN", "program": "our DFT code", "energy_above_hull_meV_per_atom": 0, "magnetic_order": "ferromagnetic", "kind_of_order_is_decided_in_this_method": false}, "notes_on_the_results": {"notes": ["Within 1.5 eV of the Fermi level the density of states, per eV and atom and averaged over about 0.1 eV, is highest (1.91) at −0.55 eV. It stays above half of that from −0.68 to −0.38 eV. Within 1.5 eV of the Fermi level it is lowest (0.017) at +0.75 eV.", "The remaining notes are on the crystal's structure and ground state.", "The ground state's moments on plutonium are the spins alone, without the orbital moments that spin–orbit coupling brings. The real moments on plutonium, and their order, may be quite different, or they may vanish.", "The magnetic order is undecided, since the lowest states are too close to rank with confidence.", "Spin–orbit coupling takes the ground state's density of states at the Fermi level from 0.18 to 0.55 per eV per atom. So large a change may come from a sharp peak, and is then unreliable."]}, "run_times": {"this_property": ["Our DFT code, r²SCAN single point with density of states (6 atoms, 405 k-points, 2,890-point k-mesh for the density of states, spin-polarised): 19 s on 16 vCPUs (Intel Xeon)."]}}